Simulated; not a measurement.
{"formula": "Ba2Zn4GaSn3", "space_group": "P-4m2", "property": "Bader charges", "method": {"name": "r²SCAN, with Bader's analysis of the density", "program": "our DFT code", "known_error": "In our tests on over 100 crystals, our DFT code's and VASP's mean charges of an element differed by 0.01 e in the median, and by about 0.3 e at most, in perchlorates, where our DFT code's match a calculation with all the electrons."}, "notes": ["Sites are numbered by element in the order of the structure's list, and are given only where an element's atoms differ by 0.05 e or more.", "A Bader charge is not an oxidation state: in a salt it's usually smaller, and in an alloy it also counts how the atoms share the space.", "Our own script averages the atoms' charges, and gives any maximum of the density on a bond between two like atoms of a non-metal or metalloid to those atoms.", "Electrons between the atoms, as in an electride, count as an atom's unless the density has a maximum there.", "The values leave out spin–orbit coupling."], "structure": {"cell": {"a": 4.669, "c": 11.311}, "sites": [["Ba", "2g", 0, 0.5, 0.2473], ["Zn", "1a", 0, 0, 0], ["Zn", "1b", 0.5, 0.5, 0], ["Zn", "2g", 0, 0.5, 0.6287], ["Ga", "1c", 0.5, 0.5, 0.5], ["Sn", "1d", 0, 0, 0.5], ["Sn", "2g", 0, 0.5, 0.8692]], "relaxed_in": "r²SCAN", "starting_structure": "a calculated one from the Alexandria database"}, "values": {"mean_charges_e": {"Ba": 1.24, "Zn": -0.11, "Ga": -0.3, "Sn": -0.57}, "charges_of_unlike_sites_e": {"Zn1": -0.03, "Zn2": -0.03, "Zn3": -0.19, "Sn1": -0.39, "Sn2": -0.67}, "mean_basin_volumes_Å3": {"Ba": 27.2, "Zn": 19.4, "Ga": 23.9, "Sn": 30.2}}, "ground_state": {"method": "r²SCAN", "program": "our DFT code", "energy_above_hull_meV_per_atom": 13, "magnetic_order": "none"}, "run_times": {"this_property": ["Our DFT code, r²SCAN single point with Bader charges (10 atoms, 384 k-points): 42 s on 4 vCPUs (AMD EPYC)."]}}